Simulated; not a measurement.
{"formula": "La2IrTe", "space_group": "R3m", "property": "relaxed structure and formation energy", "method": {"name": "r²SCAN+rVV10", "program": "our DFT code"}, "notes": ["A learned potential took the relaxation's first steps, and DFT finished it. No distortion of lower symmetry was looked for, except any that an order of spins or orbitals brings, so the crystal may be unstable against one.", "The values with spin–orbit coupling rest on a further run, with no atom moved. All the others leave it out. In our tests on six compounds, our DFT code and VASP differed by 0.01 eV per atom on average in the coupling's effect on the formation energy.", "The hull is built from a list of measured and predicted phases of these elements, in the same method. Most of those were relaxed by a learned potential and then loosely by DFT, which in a few left the potential's cell as it was.", "In our tests the cohesive energies of 22 transition metals missed by 0.4 eV per atom on average, and a compound carries its elements' errors in proportion.", "The states at the Fermi level are averaged over about 0.1 eV.", "A label such as La1 counts that element's sites, in the structure's order.", "The formation energy is relative to double hcp La, fcc Ir and trigonal Te."], "caution": "Some of these results are doubtful; see the notes after them.", "structure": {"cell": {"a": 4.254, "c": 23.103}, "sites": [["La", "3a", 0, 0, 0], ["La", "3a", 0, 0, 0.1956], ["Ir", "3a", 0, 0, 0.5974], ["Te", "3a", 0, 0, 0.7646]], "relaxed_in": "r²SCAN+rVV10", "before_relaxation": {"source": "a calculated one from the Alexandria database", "space_group": "R3m", "cell": {"a": 4.283, "c": 23.179}, "sites": [["La", "3a", 0, 0, 0], ["La", "3a", 0, 0, 0.1953], ["Ir", "3a", 0, 0, 0.5975], ["Te", "3a", 0, 0, 0.7643]]}}, "values": {"formation_energy_eV_per_atom": -1.24, "energy_above_hull_meV_per_atom": 72, "cohesive_energy_eV_per_atom": 5.88, "band_gap_eV": 0.0, "states_at_fermi_level_per_eV_per_atom": 0.8, "unenhanced_sommerfeld_coefficient_mJ_per_K2_per_mol_of_atoms": 1.89, "density_g_per_cm3": 8.22, "volume_Å3_per_atom": 30.17, "magnetic_order": "none", "formation_energy_with_spin_orbit_eV_per_atom": -1.209, "band_gap_with_spin_orbit_eV": 0.0, "states_at_fermi_level_with_spin_orbit_per_eV_per_atom": 0.81, "dimensions_of_bonding": 3, "is_polar": true, "nearest_neighbours_Å": {"La–Ir": 2.92, "La–Te": 3.33}, "neighbours": {"La1": "3 Ir at 2.93 Å and 3 Te at 3.34 Å", "La2": "3 Ir at 2.92 Å and 3 Te at 3.33 Å", "Ir": "6 La (3 at 2.92 and 3 at 2.93 Å) [octahedron, angles 87 to 93°]", "Te": "6 La (3 at 3.33 and 3 at 3.34 Å) [TeLa₆ trigonal prism]"}, "lowest_mixture_of_other_formulas": [{"formula": "La6IrTe5", "space_group": "C2/m", "share_of_atoms": 0.6, "formation_energy_eV_per_atom": -1.688, "structure_is_by_analogy": true}, {"formula": "LaIr", "space_group": "P6_3/mmc", "share_of_atoms": 0.4, "formation_energy_eV_per_atom": -0.748, "structure_is_from": "Alexandria"}], "energy_above_that_mixture_meV_per_atom": 72}, "notes_on_the_results": {"notes": ["Through its 3 Te, each La shares a face with 1 La, and corners with 12 La (La–Te–La 79 to 137°). That count leaves out Ir.", "Another structure of this formula, one from Alexandria in space group R-3m, lies 51 meV per atom below the crystal. That structure has a formation energy of −1.291 eV per atom and 29.9 Å³ per atom, and is listed with 4 atoms in its primitive cell. On its own mesh of k-points, that structure's gap is zero in r²SCAN+rVV10.", "No lower state came from starting with parallel or opposed spins."], "on_the_method": {"known_error": "On compounds with a large volume per atom in our tests, it missed measured formation enthalpies by 0.06 eV per atom and volumes by 1.7% on average. Its competing phases and elements may have used any of our builds. Put on one zero, their energies agreed within 0.13 meV per atom in nine of ten, but about one magnetic run in fifty ended in another state."}}, "run_times": {"relaxation_and_ground_state": ["The learned potential PET-MAD, first guess at the structure, which DFT may not use (4 atoms): 12 s on 4 vCPUs (AMD EPYC).", "Our DFT code, r²SCAN+rVV10 single point, 8 runs: from 12 s (4 atoms, 256 k-points, spin-polarised, light settings) to 67 s (8 atoms, 128 k-points, spin-polarised, light settings) on 4 vCPUs (Intel Xeon), summing to 4.1 min.", "Our DFT code, r²SCAN+rVV10 single point, 2 runs (8 atoms, 128 k-points, spin-polarised, light settings): 14 to 31 s each on 16 vCPUs (AMD EPYC).", "Our DFT code, r²SCAN+rVV10 relaxation (4 atoms, 392 k-points, 5 steps): 19 s on 4 vCPUs (Intel Xeon).", "Our DFT code, r²SCAN+rVV10 relaxation (4 atoms, 2,048 k-points, 4 steps): 23 s on 16 vCPUs (Intel Xeon).", "Our DFT code, r²SCAN+rVV10 single point with band energies (4 atoms, 400 k-points, bands at 213 k-points): 29 s on 4 vCPUs (Intel Xeon).", "Our DFT code, r²SCAN+rVV10 single point with density of states (4 atoms, 1,323 k-points): 19 s on 16 vCPUs (AMD EPYC).", "Our DFT code, r²SCAN+rVV10+SOC single point with density of states (4 atoms, 1,323 k-points): 21 s on 16 vCPUs (AMD EPYC).", "Together these used 49 vCPU-minutes."]}}